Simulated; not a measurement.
{"formula": "P", "space_group": "Cmce", "property": "point defect", "of": {"defect": "interstitial Li"}, "method": {"name": "r²SCAN+rVV10 supercell at one k-point, searched from several starting structures in PBEsol, corrected for its size, and set against HSE06's band edges, with the energies of the states that are stable or nearly so from a larger supercell of 96 atoms", "program": "VASP 6.6.1, with our DFT code for the band edges and the permittivity, and pydefect 0.10.1 for the correction", "known_error": "This sort of defect wasn't checked systematically, but donors' levels deeper than 0.1 eV were 0.4 eV from measured ones on average, and anion vacancies' 0.6 eV; formation energies were 0.5 eV off for Schottky and Frenkel pairs, nearly all in halides, and a like calculation of neutral oxygen vacancies was 0.8 eV off; those tests had no larger supercell and no host whose gap r²SCAN closes."}, "notes": ["Charges from +1 to −1 were calculated, in a supercell of 48 atoms whose images lie 9.9 Å apart. There, at one mean-value k-point, away from Γ, VASP relaxed eleven defect structures with PBEsol, and then, with r²SCAN+rVV10, the best at each charge that the defect held. A relaxation stops, often at its first step in the second functional, once it is predicted to gain under 4 meV more in the first or 8 meV in the second, and that gain is counted. One that runs out of steps may have up to 50 meV left. The size correction (after Kumagai and Oba) uses a static permittivity of 7.0 to 13.4 by axis, from our DFT code's perturbation theory with r²SCAN. That functional gives this crystal next to no gap, so the permittivity is a rough one, from a coarse k-mesh that avoids the points of high symmetry, and with the response to a field in HSE06."], "caution": "Some of these results are doubtful; see the notes after them.", "values": {"host_band_gap_eV": 0.4, "stable_charges": [1, 0], "transition_levels": [{"charges": "+1/0", "above_valence_band_eV": 0.38, "below_conduction_band_eV": 0.02, "kind": "shallow donor"}], "formation_energy_with_fermi_level_at_valence_band_top_eV": {"+1": 0.76, "0": 1.15}, "formation_energy_with_fermi_level_in_mid_gap_eV": 0.96, "growth_for_these_energies": {"favours_the_defect": "most", "chemical_potentials_from_elements_at_0_K_eV": {"Li": -1.53}, "in_equilibrium_with": ["solid LiP₇ from the Materials Project"]}}, "structure": {"cell": {"a": 3.302, "b": 10.695, "c": 4.467}, "sites": [["P", "8f", 0, 0.0991, 0.0851]], "relaxed_in": "r²SCAN+rVV10", "starting_structure": "a measured one from the Crystallography Open Database"}, "ground_state": {"method": "r²SCAN+rVV10", "program": "our DFT code", "energy_above_hull_meV_per_atom": 0, "magnetic_order": "none"}, "notes_on_the_results": {"notes": ["Aligned by the mean electrostatic potential, HSE06's valence-band top lies 0.24 eV below r²SCAN+rVV10's, and its conduction-band bottom 0.16 eV above r²SCAN+rVV10's, whose gap is 0.01 eV with the supercell's settings. Since its bands meet or nearly do, r²SCAN+rVV10's edges needn't be the same states as HSE06's, so whatever rests on them is rough. Unless it is said below, a deep level stays put while those edges move, so its depth changes by that edge's shift.", "With r²SCAN+rVV10, VASP also relaxed the states that are stable or nearly so in a larger supercell, of 96 atoms whose images lie 13.3 Å apart, and corrected them likewise. That changed their energies by −0.02 eV at +1. The results include those changes, while the structures and any other state's energy are the first cell's. Counting from the valence-band top, the first cell alone gave (+1/0) shallow, about 0.02 eV from the conduction-band bottom by a hydrogen-like model.", "The level (+1/0) is shallow: no deeper state of its electron was found by a search that began in PBEsol, and a hydrogen-like model with a calculated band mass of 0.15 free-electron masses binds it by roughly 0.02 eV.", "At a charge of +1, it has 4 P at 2.33 to 2.48 Å.", "From its element at 0 K, whatever else that would form, it costs 1.53 eV less.", "These further numbers aren't settled. A state at a charge of 0 isn't counted, since some of the charge is in a band. If it is counted, then by r²SCAN+rVV10's own states, at +1, 0 and −1, (+1/0) lies 0.40 eV inside the conduction band. A carrier in a wide orbital is counted from its band edge there, and moves with it from r²SCAN to HSE06. The energy of so spread an electron depends on the cell. At its one k-point, the perfect crystal's lowest empty level lies 0.64 eV above the conduction-band bottom.", "With the Fermi level at the valence-band top, the formation energy is 2.47 eV at a charge of −1. By these runs that charge is never stable, and in a larger cell the defect may not keep it.", "With so narrow a gap in r²SCAN the bands are far from parabolic, so the band mass is rough, and so is a shallow level's depth. Only the nearest neighbours are listed, so longer bonds may be left out.", "The remaining notes are on the crystal's structure and ground state.", "The ground state's bands, in r²SCAN+rVV10, touch or overlap only slightly, and that functional can close a real gap."]}, "run_times": {"this_property": ["Our DFT code, r²SCAN single point, 2 runs (4 atoms): 2 s (144 k-points) and 6 s (2,646 k-points) on 4 vCPUs (AMD EPYC).", "Our DFT code, r²SCAN single point with band energies, 3 runs (4 atoms): from 3 s (576 k-points, bands at 4 k-points) to 6 s (576 k-points, bands at 429 k-points) on 4 vCPUs (AMD EPYC), summing to 12 s.", "Our DFT code, r²SCAN single point with band energies (4 atoms, 576 k-points, bands at 1,475 k-points): 5 s on 16 vCPUs (AMD EPYC).", "Our DFT code, HSE06 single point with band energies, 2 runs (4 atoms, 300 k-points): 18 s (bands at 2 k-points) and 21 s (bands at 4 k-points) on 16 vCPUs (AMD EPYC).", "Our DFT code, r²SCAN DFPT permittivity and Born charges with their ground state, stopped by an error (4 atoms, 135 k-points): 3 s on 16 vCPUs (AMD EPYC).", "Our DFT code, HSE06 DFPT permittivity and Born charges with their ground state (4 atoms, 135 k-points): 2.9 min on 16 vCPUs (AMD EPYC).", "Our DFT code, r²SCAN DFPT Γ-point phonons with their ground state (4 atoms, 135 k-points): 45 s on 4 vCPUs (AMD EPYC).", "pydefect, finite-size charge corrections, 11 runs: 2 to 3 s each on 4 vCPUs (AMD EPYC), summing to 26 s.", "Its runs, timed or not, include those on the perfect crystal, and any on an element, but not those behind its hull of competing phases."]}}